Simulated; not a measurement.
{"formula": "SrIr2In3", "space_group": "Cmcm", "property": "orbital make-up of the electronic states", "method": {"name": "r²SCAN, with Löwdin's projections of the states", "program": "our DFT code", "known_error": "In our tests on 61 crystals, our DFT code and VASP agreed within 0.05 eV on a centre and 1 point on a share nine times in ten, but another choice of orbitals often changes a share by 10 to 60% of itself, and typically moves a centre by 0.1 eV, or by 0.3 for an early metal's d and 0.7 for a metal's p."}, "notes": ["Our DFT code projects the states on free atoms' orbitals, made orthogonal by Löwdin's method, and our own script averages over energy, so counts and shares are approximate.", "A shell's centre is the mean energy of the middle 80% of its filled states, over all its element's atoms, and its marks are the means around their 10% and 90% points. Its count includes its share of the bonds, so a formally empty shell has one too.", "Energies are from the Fermi level, and states are counted down to −12 eV, or −17 for In 5s and In 5p. A shell may have gaps between its marks, so its centre is a mean and needn't be a level. Weight in a distant band can pull a mark far out, and the centre too.", "Densities of states are of both spins, and are converged to about 5%, except beside narrow peaks and in dips. Those at the Fermi level are averaged over about 0.1 eV, so beside a steep edge they take in its tail.", "The rest of the states lies in shells that aren't named, such as most elements' outer s, or in no orbital, as between the atoms. Most metals' empty p shells aren't projected on, so their neighbours' counts and shares take in part of that weight.", "The empty d shell of Sr is projected on for the shares, and not for the counts.", "The d shell of Sr is wide enough to take in part of the neighbours' states, so its weight at the Fermi level can be too high.", "These states are calculated without spin–orbit coupling, which would split In 5p and Ir 5d."], "structure": {"cell": {"a": 10.259, "b": 8.736, "c": 5.951}, "sites": [["Sr", "4c", 0, 0.1266, 0.25], ["Ir", "8e", 0.2804, 0, 0], ["In", "4c", 0, 0.506, 0.25], ["In", "8g", 0.1815, 0.7715, 0.25]], "relaxed_in": "r²SCAN", "starting_structure": "a calculated one from the Alexandria database"}, "values": {"filled_shells": {"Ir 5d": {"electrons_per_atom": 8.2, "centre_eV": -2.39, "lower_mark_eV": -4.3, "upper_mark_eV": -0.9}, "In 5s": {"electrons_per_atom": 1.2, "centre_eV": -6.09, "lower_mark_eV": -8.8, "upper_mark_eV": -2.4}, "In 5p": {"electrons_per_atom": 2.2, "centre_eV": -3.28, "lower_mark_eV": -7.1, "upper_mark_eV": -0.6}}, "states_at_the_fermi_level_per_eV_per_atom": 0.45, "mean_states_per_eV_per_atom_in_ranges_from_the_fermi_level": {"−1.5 to 0 eV": 0.64, "−0.3 to 0 eV": 0.46, "0 to 0.3 eV": 0.46, "0 to 1.5 eV": 0.37}, "shares_at_the_fermi_level_percent": {"Ir 5d": 38, "In 5p": 34, "Sr 4d": 17, "In 5s": 4, "the rest": 8}, "states_at_the_fermi_level_per_eV_per_atom_of_its_element": {"Sr 4d": 0.47, "Ir 5d": 0.51, "In 5s": 0.033, "In 5p": 0.3}}, "ground_state": {"method": "r²SCAN", "program": "our DFT code", "energy_above_hull_meV_per_atom": 27, "magnetic_order": "none"}, "notes_on_the_results": {"notes": ["Within 1.5 eV of the Fermi level the density of states, per eV and atom and averaged over about 0.1 eV, is highest (1.08) at −1.05 eV. Within 1.5 eV of the Fermi level it is lowest (0.31) at +1.15 eV."]}, "run_times": {"this_property": ["Our DFT code, r²SCAN single point with density of states, 2 runs (12 atoms, 6×6×6 k-mesh, 1,100-point k-mesh for the density of states): 31 to 41 s each on 16 vCPUs (AMD EPYC).", "Of these, the runs added for the analysis of the shells (methods run: r²SCAN) used 8.3 vCPU-minutes.", "Of these, the runs added for the analysis of the Fermi level (methods run: r²SCAN) used 11 vCPU-minutes.", "A calculation may also rest on runs that weren't added for it."]}}